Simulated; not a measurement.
{"formula": "Si2SeS3", "space_group": "Cm", "property": "point defect", "of": {"defect": "Ni on Si's site"}, "method": {"name": "HSE06 supercell at one k-point, with the atoms held where r²SCAN+rVV10 left them after a search in PBEsol, and corrected for its size", "program": "VASP 6.6.1, with our DFT code for the band gap and the permittivities, and pydefect 0.10.1 for the correction", "known_error": "Twelve levels of V to Ni in five semiconductors, none an oxide or halide, lay 0.2 eV too near the valence band on average and up to 0.75."}, "notes": ["Charges from +2 to −4 were calculated, in a supercell of 48 atoms whose images lie 11.2 Å apart. There, at one mean-value k-point, away from Γ, VASP relaxed 40 defect structures with PBEsol, and then, with r²SCAN+rVV10, the best at each charge that the defect held. A relaxation stops, often at its first step in the second functional, once it is predicted to gain under 4 meV more in the first or 8 meV in the second, and that gain is counted. One that runs out of steps may have up to 50 meV left. The size correction (after Kumagai and Oba) uses a static permittivity of 3.7 to 8.0 by axis.", "VASP then ran HSE06 on five of the defect's structures and on the perfect cell, with the atoms held. Those are the states that were stable in r²SCAN or might become so, with any other spin that lay lowest in PBEsol but that neither of the two could hold, and the hybrid hasn't tested any other charge. The valence-band top is the perfect cell's highest level, moved by r²SCAN's step from its k-point to the true top, and the gap of 3.5 eV is HSE06's by our DFT code.", "Where Ni has a partly filled d or f shell, its levels are less sure, since its structures and spins come from semilocal functionals, and a hybrid too can misplace such a shell.", "Only the nearest neighbours are listed, so longer bonds may be left out.", "The remaining notes are on the crystal's structure and ground state.", "The gap in r²SCAN+rVV10 is typically 20 to 30% too narrow, by our tests."], "caution": "Some of these results are doubtful; see the notes after them.", "structure": {"cell": {"a": 11.173, "b": 5.597, "c": 5.618, "beta": 119.97}, "sites": [["Si", "4b", 0, 0.2472, 0], ["Se", "2a", 0.3722, 0, 0.6461], ["S", "2a", 0.1181, 0, 0.9115], ["S", "2a", 0.6164, 0, 0.3186], ["S", "2a", 0.8865, 0, 0.1012]], "relaxed_in": "r²SCAN+rVV10", "starting_structure": "a calculated one from the Open Quantum Materials Database"}, "values": {"host_band_gap_eV": 3.49, "stable_charges": [0, -1, -2], "transition_levels": [{"charges": "0/-1", "above_valence_band_eV": 1.27, "below_conduction_band_eV": 2.22}, {"charges": "-1/-2", "above_valence_band_eV": 2.34, "below_conduction_band_eV": 1.15}]}, "ground_state": {"method": "r²SCAN+rVV10", "program": "our DFT code", "energy_above_hull_meV_per_atom": 13, "magnetic_order": "none"}, "notes_on_the_results": {"notes": ["As the Fermi level rises through the gap, the defect's charge goes from 0 to −1, then −2. (0/−1) lies 1.27 eV above the valence-band top and 2.22 eV below the conduction-band bottom. (−1/−2) lies 2.34 eV above the valence-band top and 1.15 eV below the conduction-band bottom. No positive state was found to be stable in the gap (though the crossing (+1/0) lies only 0.26 eV inside the valence band).", "Counting from the valence-band top, the study from r²SCAN+rVV10's energies, in the same gap, has (+1/0) at 0.15 eV; (0/−1) at 1.49 eV; (−1/−2) at 2.69 eV.", "At a charge of −2, with two unpaired electrons and 84% of the atoms' spin on one Ni, it has 3 S at 2.26 to 2.29 Å, 1 Se at 2.45 Å and 1 Si at 2.72 Å, where Si had 3 S at 2.14 Å, 1 Se at 2.27 Å and 1 Si at 2.77 Å, and lies 0.3 Å off the site. At a charge of −1, with three unpaired electrons and 64% of the atoms' spin on one Ni, it has 3 S at 2.23 Å and 1 Se at 2.36 Å, where Si had 3 S at 2.14 Å and 1 Se at 2.27 Å. At a charge of 0, it has 3 S at 2.13 Å and 1 Se at 2.28 Å, where Si had 3 S at 2.14 Å and 1 Se at 2.27 Å, and lies 0.4 Å off the site.", "In HSE06 some of the charge is in a band at a charge of −4, so that state is left out.", "In r²SCAN another spin lay about as low at a charge of +1, 0 and −1. The hybrid may not have been run with that spin, so such a charge may be more stable than it seems here.", "HSE06 often makes so wide a gap too narrow, by a few tenths of an eV or, in the widest, by over 2 eV, so levels may lie further from one edge or both than is given, and one just inside the true gap may be missed."]}, "run_times": {"this_property": ["Our DFT code, r²SCAN single point, 2 runs (6 atoms): 8 s (4×4×4 k-mesh) and 14 s (245 k-points) on 4 vCPUs (AMD EPYC).", "Our DFT code, r²SCAN single point with band energies, 4 runs (6 atoms): from 8 s (4×4×4 k-mesh, bands at 10 k-points) to 18 s (4×4×4 k-mesh, bands at 132 k-points) on 4 vCPUs (AMD EPYC), summing to 46 s.", "Our DFT code, HSE06 single point with band energies (6 atoms, 4×4×4 k-mesh, bands at 2 k-points): 34 s on 16 vCPUs (AMD EPYC).", "Our DFT code, r²SCAN DFPT Γ-point phonons, permittivity and Born charges with their ground state (6 atoms, 4×4×4 k-mesh, further k-points of its own for the field's response): 16 s on 16 vCPUs (AMD EPYC).", "pydefect, finite-size charge corrections, 48 runs: 2 to 3 s each on 4 vCPUs, summing to 2.0 min.", "Its runs, timed or not, include those on the perfect crystal, and the semilocal search for the defect's structures."]}}